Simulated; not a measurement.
{"formula": "Eu5Cd2Sb5F", "space_group": "Cmcm", "property": "magnetic ground state among collinear orders", "method": {"name": "r²SCAN+rVV10", "program": "dft", "known_error": "On compounds whose moments are Eu's in our tests, it told rightly whether a magnet has a net moment or is an antiferromagnet in 40 of 65, gave a net moment to 25 of the 51 antiferromagnets, and gave moments to all 6 that have no magnetic order. Its competing phases and elements may have used any of our builds. Put on one zero, their energies agreed within 0.13 meV per atom in nine of ten, but about one magnetic run in fifty ended in another state."}, "notes": ["The moments are spins alone, and a site's is that within a sphere whose radius is about 0.4 of its atom's shortest bond.", "A label such as Eu1 counts that element's sites, in the structure's order.", "The values with spin–orbit coupling rest on a further run, with no atom moved and the spins started along c. All the others leave it out.", "The polarisation is averaged over about 0.1 eV.", "Eu's filled 4f levels lie too high, and can add states of one spin at the Fermi level, so the polarisation may be far too large.", "r²SCAN puts Eu's filled 4f levels too high, which narrows the gap of a compound of divalent Eu or closes it, and its volume can be 5% too small."], "caution": "Some of these results are doubtful; see the notes after them.", "values": {"magnetic_order": "ferromagnetic", "kind_of_order_is_decided_in_this_method": false, "net_moment_μB_per_formula_unit": 34.68, "magnetisation_T": 1.11, "site_moments_μB": {"Eu1": 6.81, "Eu2": 6.88, "Eu3": 6.76, "Eu4": 6.67, "Sb1": -0.07, "Sb2": -0.06, "Sb3": -0.04}, "spin_polarisation_at_fermi_level_percent": 85, "with_spin_orbit": {"sizes_of_spin_moments_μB": {"Eu": {"from": 6.63, "to": 6.86}}, "net_spin_moment_μB_per_formula_unit": 34.59}, "without_it_on_the_same_k_points": {"sizes_of_spin_moments_μB": {"Eu": {"from": 6.67, "to": 6.89}}, "net_spin_moment_μB_per_formula_unit": 34.75}, "list_of_orders": [{"order": "parallel spins", "energy_meV_per_magnetic_atom": 0}, {"order": "spins opposed in none of the Eu4–Eu4 pairs at 3.78 Å, half of the Eu3–Eu4 pairs at 4.11 Å, half of the Eu2–Eu3 pairs at 4.16 Å and none of the Eu1–Eu2 pairs at 4.17 Å", "energy_meV_per_magnetic_atom": 2.5}, {"order": "spins opposed in none of the Eu4–Eu4 pairs at 3.78 Å, none of the Eu3–Eu4 pairs at 4.11 Å, none of the Eu2–Eu3 pairs at 4.16 Å and half of the Eu1–Eu2 pairs at 4.17 Å", "energy_meV_per_magnetic_atom": 3.8}, {"order": "spins opposed in all of the Eu4–Eu4 pairs at 3.78 Å, half of the Eu3–Eu4 pairs at 4.11 Å, none of the Eu2–Eu3 pairs at 4.16 Å and none of the Eu1–Eu2 pairs at 4.17 Å", "energy_meV_per_magnetic_atom": 6.7}]}, "structure": {"cell": {"a": 4.655, "b": 21.529, "c": 14.592}, "sites": [["Eu", "4a", 0, 0, 0], ["Eu", "4c", 0, 0.0937, 0.25], ["Eu", "4c", 0, 0.9004, 0.25], ["Eu", "8f", 0, 0.2697, 0.1206], ["Cd", "8f", 0, 0.3696, 0.5836], ["Sb", "4c", 0, 0.7064, 0.25], ["Sb", "8f", 0, 0.1509, 0.5237], ["Sb", "8f", 0, 0.4978, 0.6499], ["F", "4c", 0, 0.3447, 0.25]], "relaxed_in": "r²SCAN+rVV10", "starting_structure": "a measured one from the Crystallography Open Database"}, "ground_state": {"method": "r²SCAN+rVV10", "program": "dft", "energy_above_hull_meV_per_atom": 0}, "notes_on_the_results": {"notes": ["By their coarse meshes of k-points, the list's energies can be several meV off.", "The magnetic order is undecided, since the lowest states are too close to rank with confidence. One of them has a net moment of 27.7 μB per formula unit, and the values are for another.", "This is the lowest state found from 75 collinear starts. The list's distances and energies, per Eu, are from rougher runs with fewer k-points, on the structure relaxed from parallel spins. With the full k-points, and relaxed only where that promised a gain, the best other state lies 2.5 meV per Eu higher. The list leaves out further states, from +3.9 up.", "Spin–orbit coupling takes the ground state's density of states at the Fermi level from 0.33 to 0.81 per eV per atom. So large a change may come from a sharp peak, and is then unreliable.", "r²SCAN+rVV10 can choose the wrong magnetic order in a metal."]}}